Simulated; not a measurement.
{"formula": "Rb3Cu3P2", "space_group": "R-3m", "property": "orbital make-up of the electronic states", "method": {"name": "r²SCAN+rVV10, with Löwdin's projections of the states", "program": "our DFT code", "known_error": "In our tests on 61 crystals, our DFT code and VASP agreed within 0.05 eV on a centre and 1 point on a share nine times in ten, but another choice of orbitals often changes a share by 10 to 60% of itself, and typically moves a centre by 0.1 eV, or by 0.3 for an early metal's d and 0.7 for a metal's p."}, "notes": ["Our DFT code projects the states on free atoms' orbitals, made orthogonal by Löwdin's method, and our own script averages over energy, so counts and shares are approximate.", "A shell's centre is the mean energy of the middle 80% of its filled states, over all its element's atoms, and its marks are the means around their 10% and 90% points. Its count includes its share of the bonds, so a formally empty shell has one too.", "Energies are from the valence-band top, and states are counted down to −12 eV, or −17 for Rb 4p and P 3p. A shell may have gaps between its marks, so its centre is a mean and needn't be a level. Weight in a distant band can pull a mark far out, and the centre too.", "The shares of the highest filled and the lowest empty state are means over any states that are degenerate with them. Those within 0.3 eV can differ, since a flatter band nearby can outweigh that state.", "These states are calculated without spin–orbit coupling, which would split Rb 4p.", "The remaining notes are on the crystal's structure and ground state.", "The gap in r²SCAN+rVV10 is typically 20 to 30% too narrow, by our tests."], "caution": "Some of these results are doubtful; see the notes after them.", "structure": {"cell": {"a": 5.862, "c": 20.127}, "sites": [["Rb", "3a", 0, 0, 0], ["Rb", "6c", 0, 0, 0.4087], ["Cu", "9d", 0.5, 0, 0.5], ["P", "6c", 0, 0, 0.2388]], "relaxed_in": "r²SCAN+rVV10", "starting_structure": "a calculated one, made by putting other elements into a structure from the Materials Project or the Crystallography Open Database and relaxing it with the learned potential PET-OMat"}, "values": {"filled_shells": {"Rb 4p": {"electrons_per_atom": 6.0, "centre_eV": -11.89, "lower_mark_eV": -12.5, "upper_mark_eV": -11.4}, "Cu 3d": {"electrons_per_atom": 9.8, "centre_eV": -2.01, "lower_mark_eV": -3.2, "upper_mark_eV": -1.1}, "P 3p": {"electrons_per_atom": 4.5, "centre_eV": -2.0, "lower_mark_eV": -3.8, "upper_mark_eV": -0.3}}, "shares_within_0.3_eV_of_the_valence_band_top_percent": {"P 3p": 50, "Cu 3d": 38, "the rest": 12}, "shares_within_0.3_eV_of_the_conduction_band_bottom_percent": {"P 3p": 7, "Cu 3d": 2, "the rest": 92}, "shares_of_the_highest_filled_state_percent": {"P 3p": 68, "Cu 3d": 28, "the rest": 4}, "shares_of_the_lowest_empty_state_percent": {"P 3p": 5, "Cu 3d": 2, "the rest": 93}}, "ground_state": {"method": "r²SCAN+rVV10", "program": "our DFT code", "energy_above_hull_meV_per_atom": 0, "magnetic_order": "none"}, "notes_on_the_results": {"notes": ["The highest energy at which Rb 4p holds most of the states is −11.39 eV, and the next band begins 0.90 eV above that.", "The rest of the states lies in shells that aren't named, such as most elements' outer s, or in no orbital, as between the atoms. At the conduction-band bottom it is so large that the named shells are a poor description. Most metals' empty p shells aren't projected on, so their neighbours' counts and shares take in part of that weight."]}, "run_times": {"this_property": ["Our DFT code, r²SCAN+rVV10 single point with density of states (8 atoms, 5×5×5 k-mesh, 11×11×11 k-mesh for the density of states): 17 s on 16 vCPUs (Intel Xeon)."]}}